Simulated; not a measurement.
{"formula": "Cs2(SH)Cl", "space_group": "P4/nmm", "property": "Bader charges", "method": {"name": "r²SCAN+rVV10, with Bader's analysis of the density", "program": "our DFT code", "known_error": "In our tests on over 100 crystals, our DFT code's and VASP's mean charges of an element differed by 0.01 e in the median, and by about 0.3 e at most, in perchlorates, where our DFT code's match a calculation with all the electrons."}, "notes": ["A Bader charge is not an oxidation state: in a salt it's usually smaller, and in an alloy it also counts how the atoms share the space.", "Our own script averages the atoms' charges, and gives any maximum of the density on a bond between two like atoms of a non-metal or metalloid to those atoms.", "The remaining notes are on the crystal's structure and ground state.", "The gap in r²SCAN+rVV10 is typically 20 to 30% too narrow, by our tests."], "caution": "The crystal's structure or ground state is in some doubt; see the notes after the results.", "structure": {"origin_choice": 2, "cell": {"a": 6.068, "c": 7.879}, "sites": [["Cs", "2a", 0.75, 0.25, 0], ["Cs", "2b", 0.75, 0.25, 0.5], ["H", "2c", 0.25, 0.25, 0.0822], ["S", "2c", 0.25, 0.25, 0.2533], ["Cl", "2c", 0.25, 0.25, 0.7531]], "relaxed_in": "r²SCAN+rVV10", "starting_structure": "a calculated one from the Alexandria database"}, "values": {"mean_charges_e": {"Cs": 0.83, "H": -0.11, "S": -0.71, "Cl": -0.84}, "mean_basin_volumes_Å3": {"Cs": 35.5, "H": 5.8, "S": 33.8, "Cl": 34.5}}, "ground_state": {"method": "r²SCAN+rVV10", "program": "our DFT code", "energy_above_hull_meV_per_atom": 13, "magnetic_order": "none"}, "notes_on_the_results": {"notes": ["The remaining notes are on the crystal's structure and ground state.", "The crystal's relaxation moved far from the starting structure.", "The crystal's relaxation began in space group P2_1/m with 10 atoms in the primitive cell, and ended within 0.03 Å of the higher symmetry of space group P4/nmm."]}, "run_times": {"this_property": ["Our DFT code, r²SCAN+rVV10 single point with Bader charges (10 atoms, 120 k-points): 29 s on 4 vCPUs (Intel Xeon)."]}}